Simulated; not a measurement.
{"formula": "Si3N4", "space_group": "P6_3/m", "property": "quasiparticle band gap", "method": {"name": "G₀W₀ from r²SCAN, without phonons or spin–orbit coupling", "program": "dft", "known_error": "In our tests on 44 semiconductors without heavy atoms, none an oxide, G₀W₀ from r²SCAN missed the measured band gap by 0.15 eV on average, and was more often too wide."}, "notes": ["Excitons absorb light below this gap: by some tens of meV in a covalent semiconductor, by up to several tenths of an eV in an oxide, and by 1 to 4 eV where molecular ions or separate groups, such as NO₂⁻ or VO₄³⁻, hold them.", "The DFT code gives the quasiparticle levels, and our own scripts extrapolate them in plane waves and k-points and interpolate them onto a denser mesh of k-points.", "Coordinates of k are in the reciprocal axes of the conventional cell."], "structure": {"cell": {"a": 7.606, "c": 2.906}, "sites": [["Si", "6h", 0.1754, 0.406, 0.25], ["N", "2c", "1/3", "2/3", 0.25], ["N", "6h", 0.3303, 0.2991, 0.25]], "relaxed_in": "r²SCAN", "starting_structure": "a measured one from the Crystallography Open Database"}, "values": {"band_gap_eV": 6.74, "gap_type": "indirect", "valence_top_at": "near k = (0, 0, 0.17)", "conduction_bottom_at": "Γ", "least_direct_gap_eV": 6.98, "least_direct_gap_at": "Γ", "numerical_error_eV": 0.09, "quasiparticle_weight_at_valence_top": 0.81, "quasiparticle_weight_at_conduction_bottom": 0.85, "gap_between_the_same_states_in_r²SCAN_eV": 4.99, "gap_between_the_same_states_with_bare_exchange_eV": 13.6}, "measured": ["Measured on Si3N4 (amorphous): band gap 5.0 eV (298 K).", "Measured on Si3N4 (c (cubic), Fd-3m): band gap 4.8 eV.", "Measured on Si3N4 (amorphous): band gap 5.0 eV (approximate value).", "Measured on Si3N4 (cubic spinel, Fd-3m): band gap 4.8 eV (powder, soft X-ray absorption and emission spectroscopy).", "Measured on Si3N4 (Fd-3m): band gap 5.05 eV."], "ground_state": {"method": "r²SCAN", "program": "dft", "energy_above_hull_meV_per_atom": 0, "band_gap_eV": 4.99, "magnetic_order": "none"}, "notes_on_the_results": {"notes": ["On 54 k-points, with the screening and the empty bands cut off at 100 eV, G₀W₀'s gap is an unconverged 6.19 eV. Extrapolating the mesh, from 20 and 54 points, changes that by 0.00 eV. Extrapolating the basis, by runs with harder PAW files and cutoffs of up to 260 eV on a coarser mesh, and by a remainder that is fitted to higher cutoffs in small cells, changes it by +0.55 eV. The numerical error is about ±0.09 eV, mostly from the basis."]}, "run_times": {"this_property": ["G₀W₀@r²SCAN quasiparticle energies with their ground state, 6 runs (14 atoms): from 14 s (3 k-points, 363 bands, 100 eV screening cutoff) to 4.2 min (54 k-points, 363 bands, 100 eV screening cutoff) on 4 vCPUs, summing to 9.7 min.", "r²SCAN single point with band energies (14 atoms, 72 k-points, bands at 14 k-points): 4 s on 4 vCPUs (AMD EPYC).", "Together these used 39 vCPU-minutes."]}}